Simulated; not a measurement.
{"formula": "Ga4Sb3As", "space_group": "P-43m", "property": "self-trapping of a carrier as a small polaron", "of": {"carrier": "hole"}, "method": {"name": "r²SCAN+rVV10 supercell at one k-point, searched from several distortions in PBEsol, with the carrier's self-interaction avoided by taking its energy from an orbital of the distorted, neutral cell and its forces from a run with a twentieth of it", "program": "VASP 6.6.1, with our DFT code for the permittivities", "known_error": "In 34 cases in oxides and halides, of which only three were free holes, it agreed with measurement on whether a carrier traps itself."}, "notes": ["A starting distortion around a single atom was calculated for Sb, Ga and As.", "The values leave out spin–orbit coupling.", "The remaining notes are on the crystal's structure and ground state.", "With spin–orbit coupling a gap in r²SCAN+rVV10 is usually too narrow, so it needn't be nearer the real one than the gap without."], "caution": "The crystal's structure or ground state is in some doubt; see the notes after the results.", "structure": {"cell": {"a": 5.993}, "sites": [["Ga", "4e", 0.241, 0.241, 0.241], ["Sb", "3c", 0, 0.5, 0.5], ["As", "1a", 0, 0, 0]], "relaxed_in": "r²SCAN+rVV10", "starting_structure": "an ordered model of a disordered alloy, made by putting other elements into a structure from the Materials Project or the Crystallography Open Database and relaxing it with the learned potential PET-OMat"}, "values": {"trapping_energy_eV": 0.0}, "ground_state": {"method": "r²SCAN+rVV10", "program": "our DFT code", "energy_above_hull_meV_per_atom": 24, "magnetic_order": "none"}, "notes_on_the_results": {"notes": ["The supercell has 48 atoms, and its images lie 10.4 Å apart. In that cell, at one mean-value k-point, away from Γ, VASP relaxed three starting distortions with PBEsol, in which none bound the hole, and then the likeliest of them with r²SCAN+rVV10. In r²SCAN+rVV10, at that k-point, the undistorted cell's highest filled orbital is 55% on Sb, 35% on Ga and 10% on As, counting only what lies within spheres about the atoms.", "No self-trapped hole was found. From the likeliest starting structure it spread too far to count as localised in both functionals, even when the forces that it exerts on the atoms were artificially increased. So the trapping energy is given as 0. A large polaron, wider than the cell, isn't ruled out.", "The remaining notes are on the crystal's structure and ground state.", "In r²SCAN+rVV10, a gap as narrow as this crystal's is often half the real one, or less."]}, "run_times": {"this_property": ["Our DFT code, r²SCAN single point, 2 runs (8 atoms): 6 s (54 k-points) and 9 s (256 k-points) on 4 vCPUs (AMD EPYC).", "Our DFT code, r²SCAN single point with band energies, 3 runs (8 atoms, 108 k-points): from 7 s (bands at 3 k-points) to 15 s (bands at 51 k-points) on 4 vCPUs (AMD EPYC), summing to 31 s.", "Our DFT code, r²SCAN DFPT permittivity and Born charges with their ground state (8 atoms, 54 k-points): 1.9 min on 4 vCPUs (AMD EPYC).", "Our DFT code, r²SCAN DFPT Γ-point phonons with their ground state (8 atoms, 54 k-points): 10 min on 4 vCPUs (AMD EPYC)."]}}